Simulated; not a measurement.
{"formula": "GaAl3N4", "space_group": "Pmn2_1", "property": "Seebeck coefficient against doping and temperature", "of": {"carriers": "holes"}, "method": {"name": "Boltzmann equation at a constant relaxation time, on HSE06's bands with spin–orbit coupling, as our own script fitted them to its levels and r²SCAN's", "program": "The DFT code and BoltzTraP2 26.3.1"}, "notes": ["BoltzTraP2 interpolated the bands from 147 k-points that symmetry leaves distinct, and misses further points near the edges by about 1 meV.", "Each mass is that of one parabolic band with as many holes and the same conductivity or Seebeck coefficient.", "The values without an axis are for grains of all orientations side by side.", "While one sign of carrier conducts, the coefficient depends on how the relaxation time changes with energy, and not on its length. The second set of values has scattering in proportion to the density of states, which in doped crystals missed measurements by more, nearly always falling short, and sometimes had the wrong sign.", "Doping only moves the Fermi level in the static crystal's bands, which is crude at 10²¹ per cm³. Phonon drag and polarons are left out, and whether the crystal can be so doped or so heated isn't calculated.", "The remaining notes are on the crystal's structure and ground state.", "The gap in r²SCAN is typically 20 to 30% too narrow, by our tests."], "caution": "Some of these results are doubtful; see the notes after them.", "values": {"net_doping_per_cm3": [1e+18, 1e+19, 1e+20, 1e+21], "seebeck_coefficient_microvolt_per_K": {"300 K": [542, 346, 168, 88], "600 K": [681, 484, 295, 153], "900 K": [767, 569, 374, 202]}, "seebeck_coefficient_with_scattering_by_density_of_states_microvolt_per_K": {"300 K": [478, 282, 102, 15], "600 K": [581, 383, 192, 60], "900 K": [656, 458, 264, 108]}, "seebeck_coefficient_by_axis_microvolt_per_K": {"a": {"300 K": [587, 391, 214, 114], "600 K": [736, 538, 346, 175], "900 K": [801, 603, 406, 217]}, "b": {"300 K": [583, 387, 209, 114], "600 K": [737, 540, 348, 181], "900 K": [806, 607, 411, 223]}, "c": {"300 K": [529, 333, 151, 64], "600 K": [650, 453, 263, 128], "900 K": [737, 539, 345, 182]}}, "conductivity_over_relaxation_time_1e18_per_ohm_m_s": {"300 K": [0.027, 0.26, 2.4, 15], "600 K": [0.019, 0.19, 1.8, 15], "900 K": [0.016, 0.16, 1.6, 14]}, "conductivity_over_relaxation_time_by_axis_1e18_per_ohm_m_s": {"a": {"300 K": [0.0093, 0.094, 0.96, 11], "600 K": [0.01, 0.1, 1.1, 11], "900 K": [0.011, 0.11, 1.1, 11]}, "b": {"300 K": [0.0093, 0.093, 0.95, 10], "600 K": [0.01, 0.1, 1.0, 11], "900 K": [0.011, 0.11, 1.1, 11]}, "c": {"300 K": [0.061, 0.6, 5.1, 24], "600 K": [0.036, 0.36, 3.4, 22], "900 K": [0.026, 0.26, 2.5, 20]}}, "fermi_level_below_the_valence_band_top_eV": {"300 K": [-0.1, -0.04, 0.03, 0.16], "600 K": [-0.27, -0.15, -0.03, 0.13], "900 K": [-0.48, -0.3, -0.12, 0.09]}, "conductivity_mass_in_electron_masses": {"300 K": [1.1, 1.1, 1.2, 1.9], "600 K": [1.5, 1.5, 1.6, 1.9], "900 K": [1.8, 1.8, 1.8, 2.0]}, "seebeck_mass_in_electron_masses": {"300 K": [1.5, 1.5, 1.5, 3.1], "600 K": [2.1, 2.2, 2.3, 3.1], "900 K": [2.8, 2.8, 2.8, 3.2]}, "highest_power_factor_over_relaxation_time_1e10_W_per_m_K2_s": {"300 K": 12, "600 K": 35, "900 K": 57}, "doping_at_that_power_factor_per_cm3": {"300 K": 1e+21, "600 K": 1e+21, "900 K": 1e+21}, "seebeck_coefficient_at_that_power_factor_microvolt_per_K": {"300 K": 88, "600 K": 153, "900 K": 202}, "with_a_coefficient_of_at_least_100_microvolt_per_K": {"highest_power_factor_over_relaxation_time_1e10_W_per_m_K2_s": {"300 K": 8.3}, "doping_at_that_power_factor_per_cm3": {"300 K": 5e+20}, "seebeck_coefficient_at_that_power_factor_microvolt_per_K": {"300 K": 100}}, "gap_of_these_bands_eV": 4.96}, "structure": {"cell": {"a": 6.248, "b": 5.41, "c": 5.039}, "sites": [["Ga", "2a", 0, 0.1661, 0], ["Al", "2a", 0, 0.8314, 0.4996], ["Al", "4b", 0.2499, 0.3339, 0.4995], ["N", "2a", 0, 0.1651, 0.3899], ["N", "2a", 0, 0.8248, 0.876], ["N", "4b", 0.2444, 0.6631, 0.3758]], "relaxed_in": "r²SCAN", "starting_structure": "a calculated one from the Alexandria database"}, "ground_state": {"method": "r²SCAN", "program": "dft", "energy_above_hull_meV_per_atom": 2, "magnetic_order": "none"}, "notes_on_the_results": {"notes": ["The bands are r²SCAN's, corrected by a fit to HSE06's own levels at 56 k-points. Near the edges the fit misses a point that is left out of it by about 1 meV, on average.", "The bands have a gap of 4.96 eV, against a gap of 4.18 eV in r²SCAN with spin–orbit coupling.", "Within 0.3 eV of their top, the valence bands have maxima at Γ (one valley), at Γ (one valley, 0.12 eV lower) and at Γ (one valley, 0.14 eV lower).", "The highest power factor is sought among the dopings of 10¹⁷ to 10²¹ per cm³ that give the coefficient the carriers' own sign, and leave the Fermi level within 0.5 eV of the gap. At 300, 600 and 900 K it is still rising at one of those limits. At 300 K its coefficient is under 100 μV/K in size, so the carriers' own conduction of heat would leave a poor thermoelectric."], "on_the_method": {"known_error": "In our only tests with gaps over 1 eV in r²SCAN, on three oxides and TiCoSb, whose gaps reach 2.2 eV, it fell short of all 14 measured coefficients, typically by a third."}}, "run_times": {"this_property": ["r²SCAN+SOC single point with band energies, 4 runs (16 atoms, 54 k-points): from 11 s (bands at 10 k-points) to 33 s (bands at 77 k-points) on 16 vCPUs, summing to 76 s.", "Gaussian-process model of a hybrid's correction to the bands, 3 runs: 1 to 2 s each on 4 vCPUs (Intel Xeon), summing to 5 s.", "HSE06+SOC single point with band energies, 2 runs (16 atoms, 24 k-points, light settings): 2.3 min (bands at 20 k-points) and 2.9 min (bands at 26 k-points) on 16 vCPUs (AMD EPYC).", "BoltzTraP2, band interpolation and Boltzmann transport (16 atoms, 16 bands, 147 irreducible k-points): 7 s on 4 vCPUs (Intel Xeon).", "BoltzTraP2, band interpolation and search for valleys (16 atoms, 16 bands, 147 irreducible k-points): 2 s on 4 vCPUs (Intel Xeon).", "Together these used 1.7 vCPU-hours."]}}